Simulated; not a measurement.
{"formula": "Sr3V2O6", "space_group": "P-1", "property": "a calculation that gave no result", "of": {"calculation": "the vibrations' shifts with pressure"}, "method": {"name": "the vibrations' shifts with pressure, for the crystal as relaxed in r²SCAN+U (U = 1 eV on V)", "program": "dft"}, "notes": ["The remaining notes are on the crystal's structure and ground state.", "In our tests on oxides, the gap in r²SCAN with a U missed measured ones by 0.5 eV on average, and was about as often too wide as too narrow.", "r²SCAN+U can choose the wrong magnetic order, or give one to a crystal that really has none.", "With a U, an order of the d orbitals can distort a crystal far more than it really does."], "caution": "Some of these results are doubtful; see the notes after them.", "structure": {"cell": {"a": 6.612, "b": 6.648, "c": 6.663, "alpha": 93.15, "beta": 93.22, "gamma": 93.22}, "sites": [["Sr", "2i", 0.117, 0.7449, 0.3833], ["Sr", "2i", 0.2485, 0.6149, 0.8854], ["Sr", "2i", 0.3819, 0.1181, 0.7536], ["V", "1a", 0, 0, 0], ["V", "1h", 0.5, 0.5, 0.5], ["V", "2i", 0.2519, 0.2447, 0.2533], ["O", "2i", 0.0227, 0.8972, 0.7106], ["O", "2i", 0.0973, 0.2864, 0.9686], ["O", "2i", 0.2128, 0.4044, 0.5339], ["O", "2i", 0.2886, 0.9688, 0.0971], ["O", "2i", 0.4005, 0.528, 0.2132], ["O", "2i", 0.4769, 0.7904, 0.6019]], "relaxed_in": "r²SCAN+U (U = 1 eV on V)", "starting_structure": "a guess, made by putting other elements into another crystal's structure, and relaxing or resizing it with learned potentials"}, "ground_state": {"method": "r²SCAN+U", "program": "dft", "energy_above_hull_meV_per_atom": 0, "magnetic_order": "antiferromagnetic"}, "notes_on_the_results": {"notes": ["No shifts with pressure are given, since the cell's shape doesn't follow smoothly.", "The remaining notes are on the crystal's structure and ground state.", "The crystal's structure is within 0.1 Å of space group C2/c.", "The crystal's relaxation began in space group R-3c with 22 atoms in the primitive cell, and didn't keep that symmetry.", "The lowest calculated mixture of competing phases rests on the fitted energy of V, with which that metal's compounds are usually off by 0.1 eV for each of its atoms, and seldom by over 0.3. Alloys and other metal-rich compounds of V are left out in r²SCAN+U, and one of them might lower the mixture."]}, "run_times": {"this_calculation": ["r²SCAN+U relaxation in a fixed cell, 11 runs (44 atoms, 64 k-points, spin-polarised): from 3.5 min (4 steps) to 11 min (9 steps) on 16 vCPUs (AMD EPYC), summing to 88 min."]}}